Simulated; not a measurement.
{"formula": "NiInGa2", "space_group": "Cmcm", "property": "optical response and colour of a metal", "method": {"name": "r²SCAN", "program": "dft", "known_error": "In our tests on 21 metals, its reflectance near 633 nm missed the measured one by 4 percentage points in the median, but by 19 to 28 in copper, TiN and AuAl₂, and in an earlier test by 38 in VN."}, "notes": ["The spectrum is that of independent particles, without local fields or spin–orbit coupling. The free electrons' damping isn't calculated, but taken as 0.1 eV. The transitions between bands are smeared by 0.1 eV, and their lifetimes, which would smooth peaks and dips, are left out.", "A reflectance is a flat surface's at normal incidence, and the colour is that of its mirror reflection in daylight. They and ε are means over polarisations. The film is free-standing and has that mean ε, and the sunlight is AM1.5G. The sphere is far smaller than the wavelength, and a value for a range is a mean over photon energy. The dip is the lowest clear local minimum from 390 to 750 nm, and its place is only rough.", "The lowest plasmon is taken as the first energy at which ε₁ rises through zero with an ε₂ under 2, or under 5 if that zero is sharp. The strongest peak of energy loss can lie far higher. Over 8 eV ε₁ often grazes zero, so the plasmon can be many eV wide, and another zero could have counted. Its energy hasn't been tested against measurement."], "structure": {"cell": {"a": 3.754, "b": 9.016, "c": 7.69}, "sites": [["Ni", "4c", 0, 0.2213, 0.25], ["In", "4c", 0, 0.9384, 0.25], ["Ga", "8f", 0, 0.3518, 0.5461]], "relaxed_in": "r²SCAN", "starting_structure": "a calculated one from the Alexandria database"}, "values": {"unscreened_plasma_energy_of_free_electrons_eV": 5.82, "least_unscreened_plasma_energy_over_polarisations_eV": 5.42, "polarisation_of_plasmon_and_onset": "along a", "lowest_plasmon_eV": 13.97, "interband_onset_eV": null, "reflectance_percent": {"450 nm": 63, "550 nm": 67, "633 nm": 67, "650 nm": 67}, "permittivity_at_633_nm": {"ε1": -10, "ε2": 35}, "dip_in_reflectance": {"wavelength_nm": 420, "reflectance_percent": 62}, "interband_ε2": {"0.5 eV": 51, "0.75 eV": 49, "1 eV": 58, "1.25 eV": 50, "1.5 eV": 44, "2 eV": 34, "3 eV": 20, "5 eV": 6.1}, "plasmonic_quality_−ε1/ε2_at_633_nm": 0.29, "colour_CIELAB": {"L*": 86, "a*": -2, "b*": 3, "C*": 3}, "sunlight_absorbed_by_an_opaque_piece_percent": 31, "daylight_through_a_10_nm_film_percent": 12, "width_of_hyperbolic_range_eV": 0.0, "absorption_of_a_small_sphere_in_water_um2_per_um3": {"400 to 700 nm": 9.9, "700 to 1350 nm": 3.0}, "mean_interband_ε2_from_800_to_2500_nm": 51}, "ground_state": {"method": "r²SCAN", "program": "dft", "energy_above_hull_meV_per_atom": 102, "magnetic_order": "none"}, "notes_on_the_results": {"notes": ["The free electrons' plasma energy is 5.82 eV (6.3 along a, 5.4 along b and 5.8 along c). The plasmon is given for light polarised along a, where the crystal conducts best. With the transitions between bands, the lowest plasmon lies at 13.97 eV, where that polarisation's ε₁ rises through zero and ε₂, with the free electrons' part, is 0.40.", "Up to 8 eV, the mean ε₂ of the transitions between bands has a local peak of 59 at 1.0 eV. For light polarised along a, the ε₂ of the transitions between bands is already over 1 at 0.3 eV, the lowest energy that is looked at, so no onset is given. A clear window, in which it stays under 1 just above the plasmon, is looked for only where the plasmon lies under 5 eV.", "At 633 nm, depending on the polarisation, it reflects 69% along a, 72% along b and 62% along c, a contrast of 10 points.", "The absorption of a small sphere of it in water has no strong, clear peak between 0.5 and 5 eV, but rises to 56 μm² per μm³ by 5 eV. The sphere's plasmon needs ε₁ near −3.5 and a small ε₂.", "From 0.75 eV to 1.12 eV, ε₁ is negative for one polarisation and positive for another, and that is the widest of several such stretches. But to count as hyperbolic it has to be larger in size than ε₂ in both, and no such range is 0.05 eV wide. Within that stretch it comes nearest at 0.87 eV, where ε is −15 + 60i along a, 16 + 61i along b and −11 + 44i along c."]}, "run_times": {"this_property": ["r²SCAN single point with independent-particle optics (8 atoms, 480 k-points, 240-point k-mesh for the optics, 108 bands, k·p interpolation between the k-points): 1.9 min on 4 vCPUs (AMD EPYC)."]}}